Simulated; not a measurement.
{"material": "amorphous C₇₈Si₂₂ at 2.014 g/cm³", "nominal_atomic_percent": {"C": 78.0, "Si": 22.0}, "how_its_cells_were_made": "Learned potentials (NEPs) cooled 6 melts of about 100 atoms (starting temperature 3800 to 4200 K) at 34 to 540 K/ps, at the stated density. Of several coolings of each, the amorphous one of lowest energy was annealed by the learned potential PET-MAD. The amorphous ones were 5 from NEP89. VASP, in r²SCAN+rVV10 without spin, then relaxed each glass's atoms at 0 K. Springs hindered gas molecules from forming while it was hot. The density is an input. So fast a quench leaves far more dangling bonds than a real film has, and the composition may really crystallise or unmix.", "remarks": ["Some of these results are doubtful; see the notes after them."], "cell": "Number 5 of 5. One cell's values scatter about the glass's.", "atoms_in_the_cell": {"C": 78, "Si": 22}, "structure": {"method": "A learned potential's quench, last relaxed in r²SCAN+rVV10 by our DFT code.", "cubic_cell_side_angstrom": 10.863, "positions_angstrom": {"C": [[1.72, 1.54, 7.45], [0.38, 10.2, 5.33], [4.16, 2.97, 7.31], [10.03, 10.1, 4.54], [3.09, 4.81, 4.39], [1.09, 6.27, 4.14], [9.36, 3.58, 1.66], [9.56, 0.55, 4.3], [9.36, 10.3, 8.74], [9.88, 7.62, 4.07], [2.27, 2.03, 0.26], [5.14, 0.89, 8.25], [8.08, 3.57, 1.99], [10.54, 3.34, 1.17], [2.74, 1.41, 8.59], [5.25, 5.93, 4.27], [7.93, 3.52, 5.17], [2.47, 5.05, 9.76], [7.97, 9.15, 3.68], [2.35, 2.79, 2.98], [1.2, 8.28, 6.94], [6.48, 2.22, 6.75], [2.6, 2.45, 9.74], [8.36, 0.74, 3.58], [5.67, 8.25, 3.83], [7.76, 2.64, 6.29], [4.47, 4.81, 4.67], [2.56, 0.0, 9.1], [7.57, 10.47, 3.22], [2.52, 6.13, 4.11], [5.71, 6.85, 7.83], [3.7, 10.16, 9.55], [1.38, 10.34, 1.64], [4.17, 0.14, 4.95], [9.31, 8.96, 4.11], [4.5, 6.65, 7.84], [6.65, 5.66, 4.34], [1.24, 8.42, 3.13], [0.72, 9.19, 2.05], [2.77, 3.75, 9.2], [6.4, 1.18, 7.7], [9.3, 3.86, 4.75], [7.07, 8.01, 3.82], [2.64, 10.66, 2.21], [6.32, 10.62, 2.33], [0.74, 0.73, 5.37], [5.83, 5.07, 0.41], [0.44, 7.46, 3.82], [10.57, 8.44, 1.27], [1.41, 7.36, 8.01], [6.76, 4.32, 4.86], [5.29, 3.02, 6.38], [8.23, 8.86, 0.21], [3.32, 9.63, 2.86], [3.3, 7.29, 3.87], [4.07, 1.73, 8.01], [9.34, 8.72, 0.88], [2.64, 8.46, 3.31], [3.21, 0.6, 5.6], [6.24, 10.41, 9.88], [1.95, 1.07, 6.18], [5.44, 3.91, 5.29], [1.16, 10.3, 9.38], [2.13, 3.66, 4.09], [9.05, 6.48, 4.23], [9.72, 5.22, 4.49], [0.9, 9.19, 6.16], [4.73, 7.2, 3.97], [10.64, 10.83, 8.74], [10.56, 1.52, 4.8], [0.77, 3.86, 4.54], [3.3, 3.99, 7.85], [0.28, 5.18, 4.5], [7.6, 6.68, 4.12], [5.25, 6.16, 0.3], [10.48, 2.97, 4.7], [5.03, 10.74, 9.29], [3.53, 8.8, 10.06]], "Si": [[9.0, 5.39, 8.0], [6.75, 3.47, 0.66], [3.31, 1.58, 1.95], [6.5, 9.48, 0.62], [7.64, 0.41, 8.9], [8.11, 2.47, 9.82], [10.54, 6.84, 8.9], [2.12, 5.45, 0.59], [8.99, 3.01, 7.66], [8.86, 8.56, 9.23], [0.5, 7.08, 0.22], [5.7, 1.6, 2.0], [7.51, 7.06, 7.99], [7.5, 2.39, 3.3], [0.04, 1.81, 8.26], [4.81, 7.95, 0.12], [2.85, 5.89, 8.13], [1.5, 3.37, 1.44], [1.76, 8.44, 9.66], [1.01, 0.52, 0.18], [4.97, 9.96, 3.56], [10.26, 2.12, 10.6]]}}, "density": {"method": "It's an input.", "g_per_cm3": 2.01}, "pressure": {"method": "The static pressure at that density, in r²SCAN+rVV10 by our DFT code.", "known_error": "It was within 1.5 GPa of VASP's in 19 films. It depends on the quench, and isn't a prediction of a deposited film's stress.", "gpa": -5.3}, "thermal_conductivity": {"method": "Calculated by the harmonic theory of Allen and Feldman, in r²SCAN+rVV10 without spin, by our plane-wave PAW DFT code. That relaxed the cell's atoms again at its volume, to 0.003 eV/Å, and found its force constants by perturbation theory, at 500 eV and the k-point (¼, ¼, ¼). They were interpolated to 4×4×4 wavevectors. The long-ranged forces of the Born charges are left out in this cell, where the filled and empty levels at that k-point, which may be a defect's, lie within 0.5 eV, and the levels there are smeared by 0.05 eV. A mode's diffusivity sums its couplings to the others by the heat flux, and we gave that sum's delta function a Gaussian's standard deviation of 2 meV, which is four spacings of the lower half of the modes. The modes have Bose–Einstein statistics, and the structure is frozen at every temperature. Anharmonicity, the long free paths of sound waves, any electrons' heat and a film's interfaces are left out.", "known_error": "It failed its check, and can read far too low. For 17 films of silicon nitride, silicon and carbon at room temperature, it gave a median 0.7 of the measured value, and 0.4 to 1.0 for eight in ten. It told them apart no better than one constant does. Hydrogenated silicon came out at a third of the measured value, and a bulk diamond-like carbon at under a tenth. Three carbon films read 0.8 to 1.5 at room temperature, and 0.4 to 0.9 at 100 K.", "cautions": ["Some of these results are doubtful; see the notes after them."], "at_300_k_w_per_m_k": 1.14, "along_x_y_and_z_at_300_k_w_per_m_k": [1.67, 1.24, 0.513], "by_temperature_w_per_m_k": {"100 K": 0.41, "150 K": 0.658, "200 K": 0.859, "250 K": 1.02, "300 K": 1.14, "400 K": 1.32, "500 K": 1.44, "600 K": 1.52}, "notes_on_the_results": {"cautions": ["In this cell, halving or doubling the Gaussian changes the value at 100 K by 12%."]}}, "notes_on_the_results": {"remarks": ["1 of the 6 melts ended with crystallites or stacked layers, and is left out.", "The cells that count have small voids, as 2% of their volume lies over 2.5 Å from any atom."]}, "run_times": ["r²SCAN+rVV10 relaxation, perturbation theory and Allen–Feldman sums in our DFT code (100 atoms): 443 s on 16 vCPUs (AMD EPYC)."]}